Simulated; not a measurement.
{"formula": "Ti2Fe3Si4", "space_group": "Cmce", "property": "Bader charges", "method": {"name": "r²SCAN, with Bader's analysis of the density", "program": "our DFT code", "known_error": "In our tests on over 100 crystals, our DFT code's and VASP's mean charges of an element differed by 0.01 e in the median, and by about 0.3 e at most, in perchlorates, where our DFT code's match a calculation with all the electrons."}, "notes": ["Sites are numbered by element in the order of the structure's list, and are given only where an element's atoms differ by 0.05 e or more.", "A Bader charge is not an oxidation state: in a salt it's usually smaller, and in an alloy it also counts how the atoms share the space.", "Our own script averages the atoms' charges, and gives any maximum of the density on a bond between two like atoms of a non-metal or metalloid to those atoms.", "Electrons between the atoms, as in an electride, count as an atom's unless the density has a maximum there.", "The remaining notes are on the crystal's structure and ground state.", "r²SCAN puts the magnetic metals Cr, Fe and Co too low in energy beside many of their compounds, so one that has been made can seem unstable, most of all where that element is among its competing phases.", "r²SCAN can give a metal moments that are too large, or that the real one lacks, and can choose the wrong order."], "values": {"mean_charges_e": {"Ti": 1.4, "Fe": -0.53, "Si": -0.31}, "charges_of_unlike_sites_e": {"Fe1": -1.01, "Fe2": -0.29}, "mean_basin_volumes_Å3": {"Ti": 9.9, "Fe": 12.7, "Si": 13.8}}, "structure": {"cell": {"a": 4.983, "b": 13.834, "c": 6.56}, "sites": [["Ti", "8f", 0, 0.097, 0.3944], ["Fe", "4a", 0, 0, 0], ["Fe", "8e", 0.25, 0.2642, 0.25], ["Si", "8e", 0.25, 0.4356, 0.25], ["Si", "8f", 0, 0.168, 0.0236]], "relaxed_in": "r²SCAN", "starting_structure": "a guess, made by putting other elements into a known structure and scaling its cell"}, "ground_state": {"method": "r²SCAN", "program": "our DFT code", "energy_above_hull_meV_per_atom": 57, "magnetic_order": "ferromagnetic"}, "run_times": {"this_property": ["Our DFT code, r²SCAN single point with Bader charges (18 atoms, 420 k-points, spin-polarised): 70 s on 16 vCPUs (AMD EPYC)."]}}